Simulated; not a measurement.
{"formula": "CaMgAu6", "space_group": "P4/mmm", "property": "plasma frequency and Fermi velocity", "method": {"name": "r²SCAN", "program": "The DFT code and BoltzTraP2 26.3.1", "known_error": "In our tests on 28 metals, its plasma frequencies missed the measured ones by 13% in the median and were mostly too high, most of all in the magnets Fe and FeSn, at 1.7 and 2.6 times the measured."}, "notes": ["BoltzTraP2 interpolated the bands from 2176 irreducible k-points. The sums over the Fermi surface are at 300 K, without spin–orbit coupling. The plasma frequency is Drude's, unscreened. All electrons are taken to have one mean free path λ, which isn't calculated. Correlations that make electrons heavier are left out."], "values": {"plasma_frequency_eV": 7.18, "rms_fermi_velocity_1e5_m_per_s": 10.5, "resistivity_times_mean_free_path_1e-16_ohm_m2": 10.4, "lowest_plasma_frequency_eV": 7.12, "highest_plasma_frequency_eV": 7.3, "resistivity_times_mean_free_path_along_best_axis_1e-16_ohm_m2": 10.0, "resistivity_times_mean_free_path_along_worst_axis_1e-16_ohm_m2": 10.5}, "structure": {"cell": {"a": 4.208, "c": 8.346}, "sites": [["Ca", "1a", 0, 0, 0], ["Mg", "1b", 0, 0, 0.5], ["Au", "1c", 0.5, 0.5, 0], ["Au", "1d", 0.5, 0.5, 0.5], ["Au", "4i", 0, 0.5, 0.2626]], "relaxed_in": "r²SCAN", "starting_structure": "a calculated one from the Alexandria database"}, "ground_state": {"method": "r²SCAN", "program": "dft", "energy_above_hull_meV_per_atom": 75, "magnetic_order": "none"}, "notes_on_the_results": {"notes": ["The plasma frequency is 7.12 eV in the ab plane and 7.30 along c, with a root mean square of 7.18. On their own k-mesh, these sums have 0.33 states per eV and atom at the Fermi level.", "The resistivity times λ is 10.5 × 10⁻¹⁶ Ω m² in the ab plane and 10.0 along c, with a harmonic mean of 10.4."]}, "run_times": {"this_property": ["r²SCAN single point with band energies, 2 runs (8 atoms, 294 k-points): 21 s (bands at 60 k-points) and 45 s (bands at 140 k-points) on 4 vCPUs (Intel Xeon).", "r²SCAN single point with band energies, 8 runs (8 atoms, 294 k-points): from 7 s (bands at 354 k-points) to 51 s (bands at 1,088 k-points) on 16 vCPUs, summing to 2.7 min.", "BoltzTraP2, band interpolation and Boltzmann transport, 5 runs (8 atoms, 5 bands): from 12 s (60 irreducible k-points) to 42 s (2,176 irreducible k-points) on 4 vCPUs (AMD EPYC), summing to 99 s.", "Together these used 54 vCPU-minutes."]}}